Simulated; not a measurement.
{"formula": "Na2ZnGe2Se6", "space_group": "I4/mcm", "property": "band gap", "method": {"name": "HSE06, without phonons or spin–orbit coupling, but for the values that name the coupling", "program": "dft", "known_error": "In our tests on 150 semiconductors to which it gave 1 to 4 eV, HSE06 missed the measured gap by 0.3 eV on average, and was up to about 1 eV too narrow in ionic ones."}, "notes": ["HSE06's band edges were sought on its k-mesh, at points where the ground state's bands lie at or near their edges, and where its own levels pointed to a narrower gap. So a place that symmetry doesn't fix is usually taken from those bands, and is only rough.", "Coordinates of k are in the reciprocal axes of the conventional cell."], "values": {"band_gap_eV": 2.23, "gap_type": "indirect", "valence_top_at": "near k = (0.22, 0.22, 0)", "conduction_bottom_at": "zone-boundary point k = (0, 0, 1)", "least_direct_gap_eV": 2.38, "least_direct_gap_at": "zone-boundary point k = (0, 0, 1)", "band_gap_with_spin_orbit_eV": 2.21}, "measured": ["Measured on Na2ZnGe2Se6 (tetragonal): band gap 2.36 eV."], "structure": {"cell": {"a": 7.745, "c": 18.72}, "sites": [["Na", "8f", 0, 0, 0.1163], ["Zn", "4b", 0, 0.5, 0.25], ["Ge", "8g", 0, 0.5, 0.0857], ["Se", "8h", 0.164, 0.664, 0], ["Se", "16l", 0.1691, 0.6691, 0.3379]], "relaxed_in": "r²SCAN+rVV10", "starting_structure": "a measured one from the Crystallography Open Database"}, "ground_state": {"method": "r²SCAN+rVV10", "program": "dft", "energy_above_hull_meV_per_atom": 8, "band_gap_eV": 1.62, "magnetic_order": "none"}, "notes_on_the_results": {"notes": ["The gap with spin–orbit coupling is HSE06's, less the 0.02 eV that the coupling takes from the gap in r²SCAN on this structure."]}, "run_times": {"this_property": ["HSE06 single point with band energies (22 atoms, 3×3×3 k-mesh, bands at 7 k-points): 1.8 min on 16 vCPUs (Intel Xeon).", "r²SCAN single point, 2 runs (22 atoms): 15 s (3×3×3 k-mesh) and 26 s (75 k-points) on 4 vCPUs (AMD EPYC).", "r²SCAN single point with band energies, 2 runs (22 atoms, 3×3×3 k-mesh): 7 s (bands at 17 k-points) and 13 s (bands at 41 k-points) on 16 vCPUs (AMD EPYC).", "r²SCAN+SOC single point with band energies (22 atoms, 3×3×3 k-mesh, with a search for the band edges over many further k-points): 21 s on 16 vCPUs (AMD EPYC).", "Together these used 43 vCPU-minutes.", "Of these, the runs added for a study of the band edges with spin–orbit coupling (methods run: r²SCAN, r²SCAN+SOC) used 14 vCPU-minutes.", "A calculation may also rest on runs that weren't added for it."]}}